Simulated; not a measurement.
{"fragment": "SiH3OC(CF3)(CHC(CF3)(O))", "formula": "SiC5H4O2F6", "face": "Ir(100)", "about": "Part of a network of reactions for the thermal atomic layer deposition of Ir on itself. The slab was cut from the crystal at rev-vdW-DF2's lattice (a = 3.859 Å), and is 7.7 Å thick, with its lowest 60% of atoms held. In rev-vdW-DF2 its surface energy is 22% above that of the lowest face that was tried, (111). In rev-vdW-DF2's tests of this slab with Cl, CO and an adatom, a finer k-mesh than the energies' moved an energy of adsorption by up to 0.009 eV (0.5%), a wider cell (where the site was the same) by 0.02 eV (0.9%), and more held layers by 0.06 eV (3.3%), where the percentages are of those energies' mean size. This face is as it was cut. A real clean Ir(100) takes on a denser, nearly hexagonal top layer, which many adsorbates undo, and which wasn't calculated.", "method": "Plane-wave PAW DFT. rev-vdW-DF2 made the structures and vibrations, from starts that learned potentials proposed, and r²SCAN+rVV10, optB88-vdW and RPBE are single points on those structures. optB88-vdW is close kin to rev-vdW-DF2, so their agreement shows little, and RPBE has no dispersion, so it binds large fragments too weakly. A star marks what is adsorbed. Each fragment is alone in its cell on a clean face, where a film that grows is crowded and rough. Energies are electronic, with no zero-point energy unless they say so. The slab is Ir125, with its lowest 75 atoms held, in a cell of 1.86 nm² by 30 Å, with a dipole correction. Its k-mesh is 2×2 shifted for structures and 3×3 shifted for energies, which are extrapolated from a Gaussian smearing of 0.2 eV. Each energy had a search for lower electronic states. rev-vdW-DF2's also tested for a magnet, and the other methods have spin only where it found one. Free molecules and solids were relaxed in rev-vdW-DF2 too, in cells and meshes of their own, and each method has one cutoff for them and the slab. Atoms count as bonded within 1.22 times the sum of their covalent radii plus 0.1 Å, and hollows of different stacking aren't told apart. Wavenumbers are with the slab held still, so by the reduced mass the stretch of a bond to one of its atoms is too low, by up to about half where that atom is much the lighter.", "search": "The learned potential PET-MAD relaxed 112 starts, which were made by bringing the free molecule down onto the face, so a form that lies behind a barrier isn't among them. It then tried 96 changes to the lowest. Another learned potential relaxed 144 more starts. DFT relaxed 4 of the proposed structures.", "known_errors": ["Against 9 binding energies of H, O and small molecules on Ru, Rh and Ir, derived from measurements, the mean absolute error was 0.33 eV (29% of the mean size) in rev-vdW-DF2, 0.49 (43%) in r²SCAN+rVV10, 0.33 (29%) in optB88-vdW and 0.29 (25%) in RPBE. In rev-vdW-DF2, all of them were too strong. RPBE's error is mostly that of NH₃ and two alkanes, which it binds too weakly or not at all. In rev-vdW-DF2, 7 differences between them of over 0.2 eV (0.61 on average) were 25% off, and 100% had the right sign. So rev-vdW-DF2 missed our pass mark (0.2 eV and 25%, with differences under 50% off and 85% right in sign). Trends between faces are barely tested. No measured case had a halogen, a precursor or a large ligand, or was on Mo or a compound.", "A random 75 early fragments were searched again, about three times as hard and from another seed. In rev-vdW-DF2 that found a state over 0.1 eV lower (3% of a mean formation energy) in 6 of them, by at most 0.8 eV. The larger ones among them had had about 50 to 65 starts on PET-MAD, where later ones have 112."], "first_starts_that_became_something_else_on_PET-MAD": {"cyclo[C(CF3)CHC(CF3)OSiO]* + 3 H*": 29, "cyclo[C(CF3)CHC(CF3)OSiHO]* + 2 H*": 22, "SiOC(CF3)(CHC(CF3)(O))* + 3 H*": 9, "SiH2OC(CF3)(CHC(CF3)(O))* + H*": 1}, "outcome": "No minimum was found in which it stays whole. In rev-vdW-DF2 the lowest of its starts relaxed to hfac* + SiH* + 2 H*.", "run_times": ["a search for a fragment's poses with the learned potential PET-MAD (143 atoms): 2,106 s on 16 vCPUs (Intel Xeon).", "relaxations with a learned potential, and not DFT (143 atoms): 49 s on one shared H100.", "rev-vdW-DF2 relaxation of a slab, 5 runs (125 to 143 atoms): 186 to 5,261 s each on 16 vCPUs (Intel Xeon).", "a run of the DFT code that needed more memory (125 atoms): 231 s on 16 vCPUs (AMD EPYC).", "rev-vdW-DF2 single point on a slab, with a search for lower electronic states (125 atoms): 959 s on 32 vCPUs (AMD EPYC).", "r²SCAN+rVV10 single point on a slab, with a search for lower electronic states (125 atoms): 1,051 s on 16 vCPUs (Intel Xeon).", "optB88-vdW single point on a slab, with a search for lower electronic states (125 atoms): 213 s on 16 vCPUs (AMD EPYC).", "RPBE single point on a slab, with a search for lower electronic states (125 atoms): 152 s on 16 vCPUs (AMD EPYC).", "rev-vdW-DF2 single point on a slab, with a search for lower electronic states (125 atoms): 294 s on 16 vCPUs (Intel Xeon)."]}